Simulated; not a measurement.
{"material": "amorphous Si₀.₇Sc₀.₃O₁.₈₅ on GaN", "family": "amorphous insulators on GaN and silicon carbide", "design": {"channel": "GaN", "host": "Si", "guest": "Sc", "share": 0.3, "nitrogen": 0}, "what": "one cell of amorphous Si₀.₇Sc₀.₃O₁.₈₅", "formula": "Sc12O74Si28", "method": "Quenched from the melt with the learned potential PET-MAD, which also gave the vibrations, and relaxed with its cell in r²SCAN (our DFT code). The gap with vibrations is from one snapshot, so its difference from the gap at rest is noisy. A gap is at Γ. It passes over one filled level for every 20 anions, and up to as many empty ones that are spread over fewer than ten atoms. The optical permittivity is from r²SCAN in VASP.", "check_against_measurements": {"summary": "Barriers for holes were compared with 18 photoemission values from three groups, mostly of simple oxides on GaN. A change of insulator within one group's values was 0.63 eV off, against 1.03 eV for predicting no change, but among the metal oxides alone it was hardly better than predicting no change. Barriers for electrons failed the same check (1.6 eV off, no better than no change), and oxynitrides, the interface's own dipole and the other properties are unchecked.", "properties": {"barrier for holes": {"bar": "missed, with an error in a change of 0.63 eV, where 0.5 was allowed and predicting no change gives 1.03", "least_change_taken_as_resolved": "0.65 eV"}}, "failed": {"barrier for electrons": "an error in a change of 1.63 eV, against a bar of 0.50 and 1.60 for predicting no change"}}, "known_limit": "Against 12 measured cases on GaN and SiC, ten of this method's conduction edges were within about 0.8 eV, as often high as low. MgO's was about 3 eV too low, and that of an oxide of Al and Ti 1.5 eV too high. So a change in the barrier for electrons between insulators was no better than predicting none.", "caveats": ["By our own rule, a cell is partly crystallised if its cations' strongest Bragg peak is over half a perfect crystal's. Glassy ones have 0.15 to 0.4 of it, and some lie between.", "The hybrid's gaps of these glasses can miss those of real films by about 2 eV either way. Silica's is 9.9 eV against a measured 8.9 (Afanas'ev and Stesmans, 2000), and MgO's barriers on GaN are 2.3 eV for holes and 0.1 for electrons, against a measured 1.2 and 2.8 (Supardan and colleagues, 2019)."], "quench_ps": 13.8, "partly_crystallised": false, "density_g_cm3": 2.409, "optical_permittivity_zz": 2.474, "gap_ev": {"r2scan": 4.824, "hse06": 6.224, "dielectric_dependent_pbe0": 8.741, "dielectric_dependent_pbe0_with_vibrations": 8.419}, "cations": {"Sc": {"anions_around": 5.083, "median_bond_angstrom": 2.103}, "Si": {"anions_around": 4.0, "median_bond_angstrom": 1.624}}, "largest_force_left_ev_angstrom": 0.037, "structure_from_learned_potential": {"lattice_angstrom": [[11.981, 0.0, 0.0], [0.0, 11.981, 0.0], [0.0, 0.0, 11.981]], "sites_fractional": [["Sc", 0.6009, 0.2943, 0.7155], ["O", 0.5121, 0.1273, 0.0167], ["O", 0.7477, 0.2464, 0.7351], ["O", 0.2677, 0.7363, 0.5119], ["O", 0.363, 0.5821, 0.3884], ["O", 0.6507, 0.7263, 0.8854], ["Sc", 0.9805, 0.1927, 0.2221], ["Sc", 0.5402, 0.8681, 0.4873], ["O", 0.121, 0.4975, 0.7152], ["Si", 0.6202, 0.3874, 0.2366], ["O", 0.8517, 0.3384, 0.9027], ["O", 0.0568, 0.3991, 0.5279], ["Si", 0.2721, 0.2935, 0.8397], ["Si", 0.5503, 0.6959, 0.9755], ["O", 0.2479, 0.8349, 0.0051], ["O", 0.5623, 0.474, 0.7361], ["O", 0.8535, 0.6685, 0.9671], ["Si", 0.1765, 0.758, 0.9201], ["O", 0.6315, 0.0797, 0.1914], ["O", 0.2069, 0.8588, 0.326], ["Si", 0.8902, 0.9347, 0.18], ["Sc", 0.7429, 0.3577, 0.0193], ["O", 0.0145, 0.537, 0.365], ["O", 0.065, 0.7208, 0.9922], ["Sc", 0.9835, 0.9032, 0.5607], ["Si", 0.9783, 0.6625, 0.3469], ["O", 0.0453, 0.3192, 0.3298], ["O", 0.8554, 0.4057, 0.4256], ["O", 0.9317, 0.8739, 0.9083], ["O", 0.547, 0.9262, 0.3172], ["O", 0.3243, 0.3617, 0.3437], ["O", 0.8994, 0.2746, 0.0984], ["O", 0.3862, 0.9844, 0.9134], ["O", 0.3418, 0.0666, 0.6556], ["Si", 0.4776, 0.0787, 0.661], ["Si", 0.2467, 0.8627, 0.4638], ["O", 0.9116, 0.0454, 0.1066], ["O", 0.5911, 0.3497, 0.9024], ["O", 0.0245, 0.77, 0.4219], ["Si", 0.9906, 0.411, 0.411], ["Si", 0.4138, 0.4606, 0.3596], ["O", 0.8799, 0.776, 0.5969], ["Si", 0.3711, 0.889, 0.0109], ["O", 0.3061, 0.4181, 0.8641], ["O", 0.5382, 0.9704, 0.6167], ["O", 0.606, 0.2902, 0.1405], ["Si", 0.6165, 0.1626, 0.0895], ["Sc", 0.5629, 0.5285, 0.576], ["O", 0.8928, 0.0207, 0.4993], ["O", 0.2584, 0.2049, 0.5043], ["Sc", 0.4212, 0.2456, 0.4533], ["Si", 0.9404, 0.7702, 0.9944], ["Si", 0.8649, 0.2924, 0.7777], ["Si", 0.6621, 0.9918, 0.2895], ["O", 0.9302, 0.3765, 0.6995], ["Si", 0.7569, 0.6432, 0.8772], ["O", 0.943, 0.5671, 0.6005], ["O", 0.496, 0.6991, 0.521], ["Si", 0.8139, 0.1044, 0.4359], ["Si", 0.0782, 0.8271, 0.3035], ["Sc", 0.8867, 0.1607, 0.988], ["O", 0.4802, 0.4185, 0.4721], ["Si", 0.0287, 0.9264, 0.8271], ["O", 0.6431, 0.6219, 0.3435], ["O", 0.8649, 0.1431, 0.3186], ["O", 0.8413, 0.6745, 0.3404], ["O", 0.5034, 0.4529, 0.2557], ["O", 0.7701, 0.9236, 0.2425], ["O", 0.5115, 0.1225, 0.7901], ["O", 0.7217, 0.1779, 0.0059], ["O", 0.5118, 0.1958, 0.5941], ["O", 0.735, 0.6191, 0.5442], ["O", 0.1413, 0.2563, 0.8612], ["O", 0.3439, 0.2028, 0.9088], ["O", 0.6727, 0.3931, 0.5674], ["O", 0.7121, 0.4637, 0.1679], ["Si", 0.726, 0.6904, 0.4251], ["O", 0.388, 0.1444, 0.3321], ["O", 0.7075, 0.5197, 0.9133], ["Si", 0.018, 0.4621, 0.6421], ["Si", 0.744, 0.3384, 0.4654], ["O", 0.3709, 0.9137, 0.4442], ["O", 0.1294, 0.1345, 0.6799], ["O", 0.0454, 0.7107, 0.2368], ["O", 0.2461, 0.6602, 0.8663], ["O", 0.0742, 0.0447, 0.8861], ["O", 0.3887, 0.9401, 0.132], ["O", 0.1386, 0.1453, 0.2347], ["O", 0.9986, 0.9272, 0.2636], ["O", 0.6899, 0.0517, 0.4068], ["O", 0.4584, 0.7906, 0.9758], ["O", 0.6927, 0.8148, 0.4495], ["Sc", 0.3885, 0.9861, 0.2864], ["Si", 0.0767, 0.1525, 0.8028], ["O", 0.2961, 0.273, 0.7058], ["O", 0.943, 0.1815, 0.8048], ["O", 0.6644, 0.3335, 0.3521], ["O", 0.1512, 0.9267, 0.5271], ["Si", 0.2521, 0.1663, 0.633], ["O", 0.8901, 0.8168, 0.1108], ["Si", 0.8448, 0.6548, 0.6272], ["Sc", 0.2702, 0.541, 0.7616], ["Si", 0.5789, 0.4797, 0.8717], ["Sc", 0.2047, 0.238, 0.3396], ["O", 0.7813, 0.2166, 0.5062], ["O", 0.3695, 0.5637, 0.617], ["O", 0.1302, 0.8387, 0.8207], ["O", 0.979, 0.9601, 0.7117], ["Sc", 0.7158, 0.63, 0.1989], ["O", 0.5006, 0.5743, 0.9293], ["O", 0.801, 0.6341, 0.7527], ["Si", 0.3688, 0.6477, 0.5106], ["Si", 0.4376, 0.108, 0.9073], ["O", 0.6093, 0.6821, 0.095]]}, "structure_after_r2scan": {"lattice_angstrom": [[11.665, 0.292, 0.087], [0.292, 12.073, -0.546], [0.087, -0.546, 12.319]], "sites_fractional": [["Sc", 0.6521, 0.3004, 0.6611], ["O", 0.5518, 0.1064, 0.9948], ["O", 0.7674, 0.2928, 0.7661], ["O", 0.2676, 0.7527, 0.5314], ["O", 0.3497, 0.5794, 0.4134], ["O", 0.6349, 0.7587, 0.8914], ["Sc", 0.0179, 0.1284, 0.24], ["Sc", 0.5293, 0.8645, 0.4637], ["O", 0.1362, 0.5152, 0.6963], ["Si", 0.6035, 0.3738, 0.2374], ["O", 0.8545, 0.3854, 0.9463], ["O", 0.0353, 0.3892, 0.5412], ["Si", 0.2958, 0.3063, 0.8578], ["Si", 0.5353, 0.7106, 0.9677], ["O", 0.2261, 0.8675, 0.992], ["O", 0.5641, 0.4522, 0.7292], ["O", 0.8575, 0.7082, 0.8725], ["Si", 0.1754, 0.7776, 0.902], ["O", 0.6406, 0.0592, 0.1772], ["O", 0.1975, 0.8118, 0.3295], ["Si", 0.8812, 0.9008, 0.1733], ["Sc", 0.7159, 0.3502, 0.0177], ["O", 0.0154, 0.515, 0.3758], ["O", 0.0598, 0.7335, 0.9584], ["Sc", 0.9617, 0.9015, 0.5631], ["Si", 0.9695, 0.6295, 0.3355], ["O", 0.0643, 0.2919, 0.3411], ["O", 0.8601, 0.383, 0.4037], ["O", 0.9365, 0.9125, 0.9118], ["O", 0.5337, 0.9273, 0.3062], ["O", 0.3191, 0.3585, 0.3784], ["O", 0.0083, 0.1983, 0.1044], ["O", 0.3764, 0.0017, 0.92], ["O", 0.3466, 0.0727, 0.656], ["Si", 0.4869, 0.0758, 0.6579], ["Si", 0.2329, 0.8561, 0.4584], ["O", 0.909, 0.0164, 0.1283], ["O", 0.585, 0.3913, 0.9327], ["O", 0.0002, 0.7454, 0.4108], ["Si", 0.9972, 0.391, 0.4157], ["Si", 0.4066, 0.4566, 0.3838], ["O", 0.8773, 0.7715, 0.6069], ["Si", 0.3525, 0.9155, 0.0124], ["O", 0.3104, 0.4353, 0.8786], ["O", 0.5436, 0.9708, 0.5886], ["O", 0.5857, 0.2703, 0.1461], ["Si", 0.6339, 0.1474, 0.0901], ["Sc", 0.5674, 0.5453, 0.5928], ["O", 0.8617, 0.0159, 0.5098], ["O", 0.2624, 0.2166, 0.5279], ["Sc", 0.4303, 0.2529, 0.477], ["Si", 0.9318, 0.7871, 0.9544], ["Si", 0.8836, 0.3304, 0.8251], ["Si", 0.6522, 0.982, 0.2781], ["O", 0.9657, 0.3939, 0.7487], ["Si", 0.7321, 0.6715, 0.8367], ["O", 0.9162, 0.5586, 0.6334], ["O", 0.4996, 0.7023, 0.5219], ["Si", 0.8047, 0.1006, 0.4349], ["Si", 0.0683, 0.7857, 0.3006], ["Sc", 0.925, 0.1153, 0.0057], ["O", 0.4869, 0.4236, 0.4863], ["Si", 0.0299, 0.9447, 0.817], ["O", 0.6202, 0.6338, 0.3227], ["O", 0.8849, 0.1362, 0.3397], ["O", 0.8307, 0.6436, 0.3123], ["O", 0.4855, 0.4428, 0.2718], ["O", 0.761, 0.895, 0.239], ["O", 0.5235, 0.0877, 0.7851], ["O", 0.7537, 0.1812, 0.0334], ["O", 0.5233, 0.1941, 0.6069], ["O", 0.7436, 0.6149, 0.5068], ["O", 0.1695, 0.2617, 0.8892], ["O", 0.3863, 0.2233, 0.9132], ["O", 0.691, 0.4138, 0.5543], ["O", 0.6901, 0.4472, 0.1686], ["Si", 0.7178, 0.6847, 0.4013], ["O", 0.3982, 0.1495, 0.3561], ["O", 0.7081, 0.5486, 0.872], ["Si", 0.0179, 0.4676, 0.6571], ["Si", 0.7447, 0.3387, 0.4482], ["O", 0.3513, 0.9142, 0.4318], ["O", 0.1324, 0.1541, 0.6994], ["O", 0.0443, 0.6654, 0.2315], ["O", 0.2614, 0.6804, 0.8559], ["O", 0.0818, 0.0573, 0.8842], ["O", 0.3635, 0.9729, 0.1322], ["O", 0.1836, 0.0845, 0.2873], ["O", 0.993, 0.8832, 0.2508], ["O", 0.6832, 0.0592, 0.3859], ["O", 0.4397, 0.8069, 0.9914], ["O", 0.6939, 0.8121, 0.4351], ["Sc", 0.3549, 0.0006, 0.2892], ["Si", 0.0898, 0.1741, 0.8257], ["O", 0.3079, 0.2819, 0.7243], ["O", 0.955, 0.2126, 0.8467], ["O", 0.6597, 0.3265, 0.3447], ["O", 0.1234, 0.9238, 0.5107], ["Si", 0.2573, 0.1786, 0.6496], ["O", 0.874, 0.7998, 0.0759], ["Si", 0.8237, 0.6568, 0.6132], ["Sc", 0.283, 0.5433, 0.7671], ["Si", 0.5814, 0.4929, 0.859], ["Sc", 0.2218, 0.2227, 0.3677], ["O", 0.7571, 0.2217, 0.5066], ["O", 0.3844, 0.5842, 0.6316], ["O", 0.128, 0.8468, 0.8017], ["O", 0.9699, 0.9758, 0.7112], ["Sc", 0.6923, 0.6159, 0.1823], ["O", 0.4917, 0.5988, 0.8949], ["O", 0.7177, 0.6574, 0.7043], ["Si", 0.3692, 0.6581, 0.5272], ["Si", 0.4562, 0.1042, 0.9025], ["O", 0.5956, 0.6716, 0.0761]]}, "run_times": ["r²SCAN and HSE06 on the channel's crystal in our DFT code (4 atoms): 11 s on 16 vCPUs (Intel Xeon).", "melt, quench and vibrations of the glass with PET-MAD, 6 runs (114 atoms): 978 to 2,525 s each on 4 vCPUs (AMD EPYC, Intel Xeon).", "r²SCAN relaxation of the glass in our DFT code, 6 runs (114 atoms): 125 to 663 s each on 16 vCPUs (AMD EPYC, Intel Xeon).", "levels of the glass in our DFT code, once with HSE06 and twice with dielectric-dependent PBE0, 6 runs (114 atoms): 268 to 544 s each on 16 vCPUs (AMD EPYC, Intel Xeon).", "melt and quench of the insulator on the channel with PET-MAD, 10 runs (291 atoms): 796 to 1,895 s each on 16 vCPUs (AMD EPYC, Intel Xeon).", "r²SCAN relaxation of the stack in our DFT code, 10 runs (381 atoms): 300 to 758 s each on 16 vCPUs (AMD EPYC)."]}